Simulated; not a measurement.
{"material": "amorphous SiO₂/largely crystalline HfO₂ with an oxide layer of 50% Ca and 50% Na", "family": "dipole layers between amorphous silica and largely crystalline hafnia", "design": {"dopant": "Na", "codopant": "Ca", "share": 50}, "added_cations_1e14_per_cm2": {"Ca": 3.63, "Na": 3.63}, "method": "Learned potentials made this structure. NEP89 quenched the two films, and PET-MAD relaxed them, and then, with every mass set to 25 u, melted the middle of the stack at 5000 K, held it at 3200 K for 4.5 ps, cooled it to 1400 K in 9 ps and then to 100 K, and relaxed it. r²SCAN at 500 eV (PAW, Γ point, dipole correction) then relaxed it for up to 12 steps, towards 0.12 eV/Å. Atoms tagged 0 stayed where the potentials put them, and those tagged 2 moved as one body. The undoped stacks' and crystalline oxides' values were calculated beforehand in the DFT code, with the same PAW files. A threshold shift is the vacuum step of a blank, which is the same stack with a layer of HfO₂, less this stack's.", "check_against_measurements": "This method missed its check: for six elements, differences between mean shifts were 0.32 V off, where 0.25 was allowed and predicting no change gives 0.44. That supports a large change's direction, and not its size. The other quantities are unchecked. No measured shift was compared for Ca. No measured shift was compared for Na.", "limits": "There is no silicon channel, gate metal or fixed charge, and the layer was put at the interface by hand. The potentials have no explicit long-range electrostatics. PET-MAD's energies favour large dipoles more than r²SCAN's do, so it probably exaggerates differences between layers. The slab's free faces can set its gap. The melt's height is fixed by an assumed volume for each oxide, which the added thickness mostly repeats.", "note": "This is one small glass. Its step scatters from glass to glass by 0.6 to 1.2 V, depending on the layer, so only the mean of many is a prediction. A state's shares are as the DFT code divides it among the atoms, and another division would give other shares.", "zero_of_the_shifts": "The blank only adds HfO₂ to HfO₂, which should shift nothing, yet its vacuum step lies 0.26 ± 0.05 V from that of the stack with no layer, for an unknown cause. So the zero of these shifts is unsure by about that much, and those from the blank were mostly more negative than the measured ones.", "threshold_shift_of_all_cells_V": {"mean": -1.185, "standard_error": 0.087, "cells": 128, "mean_from_the_stack_with_no_layer": -0.92}, "r2SCAN": {"vacuum_step_hafnia_less_silica_eV": -1.528, "slab_gap_eV": 3.831, "highest_filled_state_shares": {"O": 0.94, "Si": 0.03, "Hf": 0.01, "Na": 0.0, "Ca": 0.03}, "lowest_empty_state_shares": {"O": 0.39, "Si": 0.0, "Hf": 0.61, "Na": 0.0, "Ca": 0.0}, "threshold_shift_V": -0.858, "largest_force_left_eV_per_angstrom": 0.115, "dopants": {"Ca": {"effective_coordination_number": 4.4, "oxygen_bond_angstrom": 2.287, "share_of_its_oxygens_on_Si": 0.81, "share_of_its_oxygens_on_Hf": 0.44}, "Na": {"effective_coordination_number": 3.95, "oxygen_bond_angstrom": 2.372, "share_of_its_oxygens_on_Si": 0.64, "share_of_its_oxygens_on_Hf": 0.5}}, "Si_O_Si_bridges": 40, "oxygens_on_one_Si": 16, "O_O_bonds": 0}, "structure_from_the_learned_potentials": {"cell_angstrom": [10.5, 10.5, 29.0], "elements": "O Si Si Si O O O Si O O O Si Si O Si O Si Si Si O Si O O Si O O O Si Si O O O O O Si O O Si O O Si O O O O Si O O Si O O O O Si O Si O O O Si Si O O Si O O O O O O O O Hf O O Hf O O O O Hf O O Hf Hf O Hf O O O Hf O Hf O O O O O Hf O Hf O O O Hf O O Hf O O Hf Hf O O Hf O O O O Hf Hf O O O O Hf O Hf O O Hf O O O Hf O O O Hf O Hf O O Hf O Na Na O Ca O Ca O O Ca Na Na O Ca", "tags": "11100011111001000110111001011001110001011000001100101011000001110010000121212211121221122211111221212111221211112122221122111122221211222222112111111111111111", "positions_angstrom": [[5.807, 4.091, 12.324], [4.183, 4.558, 15.926], [6.423, 7.243, 9.47], [1.159, 3.825, 6.258], [6.919, 7.622, 6.274], [6.469, 1.469, 6.495], [10.214, 4.428, 10.275], [9.788, 5.399, 14.926], [2.168, 0.287, 13.428], [7.747, 0.455, 11.566], [3.922, 9.958, 11.549], [8.874, 3.632, 6.583], [10.361, 4.846, 8.758], [4.211, 1.859, 12.743], [3.841, 4.795, 6.062], [1.033, 4.197, 7.844], [7.846, 0.888, 7.172], [7.168, 1.125, 10.2], [4.718, 9.797, 10.164], [4.77, 3.497, 5.663], [6.042, 4.174, 10.704], [9.747, 1.168, 10.128], [4.508, 10.009, 14.084], [8.081, 8.376, 7.157], [1.217, 0.791, 8.494], [0.362, 5.547, 13.709], [1.856, 8.238, 7.675], [3.698, 0.313, 12.876], [0.336, 0.117, 9.672], [8.982, 2.022, 6.877], [10.392, 9.069, 9.127], [3.569, 8.289, 15.656], [5.519, 8.346, 10.267], [10.244, 4.036, 15.8], [2.26, 1.358, 7.392], [3.602, 4.779, 7.661], [3.718, 9.927, 8.885], [8.51, 9.755, 12.505], [2.317, 4.683, 5.469], [7.072, 2.846, 10.448], [5.293, 2.928, 13.382], [7.567, 8.204, 8.717], [1.594, 2.268, 6.243], [10.159, 4.002, 5.632], [4.715, 6.122, 5.74], [6.066, 3.047, 6.546], [0.654, 2.196, 12.679], [5.634, 0.621, 10.083], [0.318, 7.854, 8.151], [0.245, 6.421, 8.924], [1.289, 10.471, 11.013], [8.157, 9.908, 6.616], [4.439, 3.685, 14.546], [4.162, 3.597, 8.603], [10.008, 10.323, 12.928], [4.185, 8.194, 14.084], [7.372, 3.883, 6.021], [3.384, 2.216, 8.204], [7.768, 0.681, 8.758], [3.17, 9.232, 7.509], [5.41, 7.195, 6.75], [6.629, 5.764, 10.388], [10.174, 6.51, 16.084], [0.84, 0.604, 12.456], [5.585, 6.609, 8.265], [2.811, 0.039, 6.615], [4.504, 4.001, 10.134], [9.612, 7.793, 7.03], [8.996, 4.578, 7.906], [4.389, 8.449, 6.818], [5.712, 3.369, 8.118], [2.901, 7.759, 13.282], [4.18, 0.037, 23.102], [2.01, 0.253, 17.362], [5.652, 0.038, 21.717], [2.709, 0.151, 19.326], [2.887, 8.794, 23.474], [8.172, 7.036, 21.523], [4.177, 9.696, 18.209], [7.21, 6.999, 17.825], [6.574, 0.384, 15.129], [8.176, 3.537, 21.524], [6.725, 0.081, 18.439], [4.18, 3.537, 23.105], [6.764, 5.29, 22.009], [6.982, 8.592, 19.944], [0.605, 5.236, 17.566], [5.647, 7.038, 21.715], [0.081, 1.787, 23.525], [0.08, 8.788, 23.528], [5.907, 1.924, 17.902], [6.953, 2.015, 19.897], [8.334, 3.522, 19.438], [7.014, 3.704, 17.899], [9.359, 1.821, 18.988], [2.927, 0.038, 21.516], [5.328, 8.786, 23.53], [2.025, 8.774, 19.857], [9.432, 3.537, 23.105], [4.177, 5.04, 19.539], [1.514, 5.292, 22.003], [1.693, 1.788, 19.913], [9.491, 5.293, 18.849], [1.618, 3.562, 17.823], [1.517, 1.789, 22.002], [0.396, 7.04, 21.712], [5.575, 7.502, 13.853], [6.767, 1.787, 22.01], [4.157, 1.735, 19.083], [7.446, 1.458, 16.475], [5.96, 8.708, 18.157], [8.465, 7.112, 19.415], [5.652, 3.538, 21.718], [7.07, 5.343, 19.896], [1.516, 8.79, 22.0], [0.401, 0.039, 21.711], [0.078, 5.289, 23.528], [5.325, 5.289, 23.531], [1.652, 5.267, 19.86], [2.939, 3.43, 19.285], [9.43, 7.038, 23.105], [8.178, 0.031, 21.524], [4.429, 3.698, 17.352], [9.347, 8.886, 19.052], [4.863, 1.155, 16.245], [8.403, 0.113, 19.469], [2.925, 3.54, 21.521], [9.435, 0.035, 23.104], [8.138, 5.29, 23.478], [8.141, 1.79, 23.48], [3.587, 10.141, 16.373], [2.885, 5.294, 23.474], [4.684, 7.197, 18.557], [6.537, 2.116, 13.948], [6.765, 8.788, 22.008], [2.92, 7.047, 21.519], [0.399, 3.54, 21.712], [2.888, 1.79, 23.473], [4.177, 7.039, 23.103], [5.328, 1.787, 23.531], [2.848, 6.893, 19.377], [6.154, 9.165, 16.23], [8.138, 8.787, 23.481], [5.693, 5.376, 18.28], [1.809, 6.789, 17.701], [10.349, 6.744, 11.5], [7.111, 6.66, 12.512], [2.676, 5.059, 15.674], [7.038, 7.141, 15.434], [7.734, 9.827, 13.943], [9.412, 2.834, 11.422], [5.381, 5.636, 16.207], [8.547, 8.296, 11.895], [1.716, 7.086, 15.075], [7.818, 3.445, 15.535], [0.351, 1.808, 17.313], [8.25, 5.462, 14.479], [1.61, 3.711, 14.088]]}, "structure_after_r2SCAN": {"cell_angstrom": [10.5, 10.5, 29.0], "elements": "O Si Si Si O O O Si O O O Si Si O Si O Si Si Si O Si O O Si O O O Si Si O O O O O Si O O Si O O Si O O O O Si O O Si O O O O Si O Si O O O Si Si O O Si O O O O O O O O Hf O O Hf O O O O Hf O O Hf Hf O Hf O O O Hf O Hf O O O O O Hf O Hf O O O Hf O O Hf O O Hf Hf O O Hf O O O O Hf Hf O O O O Hf O Hf O O Hf O O O Hf O O O Hf O Hf O O Hf O Na Na O Ca O Ca O O Ca Na Na O Ca", "tags": "11100011111001000110111001011001110001011000001100101011000001110010000121212211121221122211111221212111221211112122221122111122221211222222112111111111111111", "positions_angstrom": [[5.806, 4.075, 12.295], [4.153, 4.554, 15.848], [6.428, 7.234, 9.465], [1.159, 3.825, 6.258], [6.919, 7.622, 6.274], [6.469, 1.469, 6.495], [10.216, 4.419, 10.272], [9.759, 5.386, 14.84], [2.159, 0.278, 13.409], [7.749, 0.413, 11.564], [3.909, 9.933, 11.526], [8.874, 3.632, 6.583], [10.361, 4.846, 8.758], [4.19, 1.845, 12.688], [3.841, 4.795, 6.062], [1.033, 4.197, 7.844], [7.846, 0.888, 7.172], [7.176, 1.101, 10.203], [4.723, 9.782, 10.15], [4.77, 3.497, 5.663], [6.049, 4.16, 10.678], [9.74, 1.146, 10.145], [4.498, 9.989, 14.029], [8.081, 8.376, 7.157], [1.217, 0.791, 8.494], [0.334, 5.534, 13.625], [1.856, 8.238, 7.675], [3.679, 0.301, 12.836], [0.337, 0.11, 9.663], [8.982, 2.022, 6.877], [10.392, 9.069, 9.127], [3.543, 8.266, 15.567], [5.521, 8.338, 10.257], [10.211, 4.024, 15.71], [2.26, 1.358, 7.392], [3.602, 4.779, 7.661], [3.718, 9.927, 8.885], [8.516, 9.714, 12.49], [2.317, 4.683, 5.469], [7.078, 2.823, 10.443], [5.276, 2.908, 13.326], [7.567, 8.204, 8.717], [1.594, 2.268, 6.243], [10.159, 4.002, 5.632], [4.715, 6.122, 5.74], [6.066, 3.047, 6.546], [0.625, 2.168, 12.67], [5.641, 0.604, 10.09], [0.318, 7.854, 8.151], [0.245, 6.421, 8.924], [1.292, 10.462, 11.001], [8.157, 9.908, 6.616], [4.426, 3.659, 14.49], [4.162, 3.597, 8.603], [10.014, 10.282, 12.922], [4.159, 8.18, 13.999], [7.372, 3.883, 6.021], [3.384, 2.216, 8.204], [7.768, 0.681, 8.758], [3.17, 9.232, 7.509], [5.41, 7.195, 6.75], [6.646, 5.744, 10.365], [10.14, 6.494, 16.001], [0.829, 0.582, 12.439], [5.585, 6.609, 8.265], [2.811, 0.039, 6.615], [4.501, 3.992, 10.135], [9.612, 7.793, 7.03], [8.996, 4.578, 7.906], [4.389, 8.449, 6.818], [5.712, 3.369, 8.118], [2.876, 7.748, 13.196], [4.159, 0.026, 23.017], [1.994, 0.249, 17.265], [5.631, 0.027, 21.632], [2.665, 0.139, 19.225], [2.866, 8.783, 23.389], [8.152, 7.025, 21.437], [4.139, 9.684, 18.144], [7.162, 6.992, 17.741], [6.562, 0.37, 15.068], [8.155, 3.526, 21.439], [6.675, 0.067, 18.37], [4.159, 3.526, 23.019], [6.743, 5.279, 21.923], [6.945, 8.583, 19.866], [0.566, 5.222, 17.48], [5.626, 7.027, 21.63], [0.06, 1.776, 23.44], [0.06, 8.777, 23.442], [5.869, 1.916, 17.826], [6.927, 2.006, 19.815], [8.299, 3.515, 19.35], [6.971, 3.695, 17.823], [9.319, 1.812, 18.908], [2.906, 0.027, 21.431], [5.307, 8.775, 23.445], [1.993, 8.76, 19.777], [9.411, 3.526, 23.02], [4.127, 5.022, 19.451], [1.493, 5.281, 21.918], [1.658, 1.777, 19.828], [9.439, 5.283, 18.759], [1.565, 3.543, 17.727], [1.496, 1.778, 21.916], [0.375, 7.03, 21.627], [5.558, 7.506, 13.765], [6.746, 1.776, 21.925], [4.115, 1.725, 19.0], [7.429, 1.436, 16.418], [5.915, 8.696, 18.088], [8.419, 7.098, 19.327], [5.631, 3.527, 21.632], [7.029, 5.336, 19.814], [1.495, 8.779, 21.915], [0.38, 0.028, 21.626], [0.058, 5.278, 23.442], [5.304, 5.278, 23.445], [1.607, 5.254, 19.77], [2.882, 3.412, 19.187], [9.409, 7.027, 23.019], [8.157, 0.02, 21.439], [4.383, 3.689, 17.263], [9.296, 8.875, 18.955], [4.841, 1.139, 16.172], [8.36, 0.108, 19.376], [2.904, 3.529, 21.435], [9.414, 0.024, 23.018], [8.118, 5.279, 23.393], [8.12, 1.779, 23.394], [3.577, 10.117, 16.293], [2.864, 5.283, 23.389], [4.641, 7.191, 18.497], [6.515, 2.083, 13.888], [6.745, 8.777, 21.922], [2.9, 7.036, 21.433], [0.379, 3.529, 21.627], [2.868, 1.78, 23.388], [4.156, 7.028, 23.018], [5.308, 1.776, 23.445], [2.803, 6.879, 19.285], [6.085, 9.165, 16.169], [8.118, 8.776, 23.395], [5.645, 5.371, 18.204], [1.788, 6.765, 17.602], [10.385, 6.755, 11.463], [7.118, 6.623, 12.475], [2.649, 5.058, 15.583], [7.008, 7.145, 15.363], [7.747, 9.775, 13.934], [9.41, 2.837, 11.416], [5.342, 5.639, 16.126], [8.564, 8.257, 11.874], [1.686, 7.083, 14.991], [7.788, 3.438, 15.474], [0.298, 1.785, 17.18], [8.219, 5.442, 14.4], [1.585, 3.714, 14.012]]}, "run_times": ["melt and quench of 2 cells with the learned potential PET-MAD, 64 runs (158 atoms): 2,185 to 5,118 s each on 4 vCPUs (AMD EPYC, Intel Xeon).", "r²SCAN relaxation, 128 runs (158 atoms): 114 to 1,376 s each on 16 vCPUs (AMD EPYC, Intel Xeon).", "HSE06 single point, 4 runs (158 atoms): 381 to 628 s each on 16 vCPUs (AMD EPYC)."]}